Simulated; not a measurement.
{"formula": "Cs4PbF6", "space_group": "R-3c", "property": "electric field gradients and quadrupole couplings", "method": {"name": "r²SCAN", "program": "dft", "known_error": "In our tests on 74 crystals, 83 quadrupole couplings of various elements lay typically 10% from the measured ones, and within 25% four times in five, though small ones can be far off."}, "notes": ["The gradients are for atoms at rest. Vzz is the tensor's principal value of largest size. A coupling is the size of eQVzz/h, for the isotope's tabulated quadrupole moment Q (Stone, IAEA, INDC(NDS)-0833, 2021). A site's number counts its element's sites in the structure's order.", "Spin–orbit coupling is left out, which can move the gradients at and beside Pb. In our tests it moved some heavy elements' by next to nothing, and Bi's in Bi₂Se₃ by over half.", "We haven't compared a gradient at Pb with measurement, so the known error doesn't cover it.", "The remaining notes are on the crystal's structure and ground state.", "Without spin–orbit coupling, the gap in r²SCAN of a halide of Tl or Pb is typically about 10% too narrow.", "With spin–orbit coupling a gap in r²SCAN is usually too narrow, so it needn't be nearer the real one than the gap without."], "values": {"sites": {"Cs1": {"Vzz_1e21_V_per_m2": -15.2, "asymmetry": 0.0, "Vzz_axis": "along c", "isotope": "133Cs", "quadrupole_coupling_size_MHz": 1.26, "highest_NQR_line_MHz": 0.27}, "Cs2": {"Vzz_1e21_V_per_m2": -5.2, "asymmetry": 0.02, "Vzz_axis": "at 65° to its shortest bond (to F)", "isotope": "133Cs", "quadrupole_coupling_size_MHz": 0.431, "highest_NQR_line_MHz": 0.092}, "Pb": {"Vzz_1e21_V_per_m2": -1.15, "asymmetry": 0.0}, "F": {"Vzz_1e21_V_per_m2": 2.47, "asymmetry": 0.29}}}, "structure": {"cell": {"a": 11.465, "c": 14.464}, "sites": [["Cs", "6a", 0, 0, 0.25], ["Cs", "18e", 0.3609, 0, 0.25], ["Pb", "6b", 0, 0, 0], ["F", "36f", 0.0231, 0.1838, 0.4004]], "relaxed_in": "r²SCAN", "starting_structure": "a calculated one from the Alexandria database"}, "ground_state": {"method": "r²SCAN", "program": "dft", "energy_above_hull_meV_per_atom": 10, "magnetic_order": "none"}, "run_times": {"this_property": ["r²SCAN single point with electric field gradients (22 atoms, 108 k-points): 6 s on 16 vCPUs (Intel Xeon)."]}}